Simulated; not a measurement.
{"formula": "Sc2Pd3Zn", "space_group": "P-3m1", "property": "electric field gradients and quadrupole couplings", "method": {"name": "r²SCAN", "program": "dft", "known_error": "In our tests on 74 crystals, 83 quadrupole couplings of various elements lay typically 10% from the measured ones, and within 25% four times in five, though small ones can be far off."}, "caution": "Some of these results are doubtful; see the notes after them.", "structure": {"cell": {"a": 4.548, "c": 11.04}, "sites": [["Sc", "1a", 0, 0, 0], ["Sc", "1b", 0, 0, 0.5], ["Sc", "2d", "1/3", "2/3", 0.1819], ["Pd", "2c", 0, 0, 0.253], ["Pd", "2d", "1/3", "2/3", 0.4254], ["Pd", "2d", "1/3", "2/3", 0.9163], ["Zn", "2d", "1/3", "2/3", 0.6675]], "relaxed_in": "r²SCAN", "starting_structure": "a calculated one from the Alexandria database"}, "values": {"sites": null}, "ground_state": {"method": "r²SCAN", "program": "dft", "energy_above_hull_meV_per_atom": 19, "magnetic_order": "none"}, "notes_on_the_results": {"notes": ["The gradients are for atoms at rest. Vzz is the tensor's principal value of largest size, in 10²¹ V/m², and η its asymmetry. C_Q is the size of eQVzz/h, for ⁴⁵Sc, which has spin 7/2 and Q = −220 mb (Stone, IAEA, INDC(NDS)-0833, 2021). A site's number counts its element's sites in the structure's order. None is given as a value, since a gradient at Sc didn't settle.", "At Sc1, Vzz = +0.65 along c (towards a neighbouring Pd) and η = 0, so ⁴⁵Sc has C_Q = 3.47 MHz and its highest NQR line at 0.743 MHz. A coarser mesh of k-points changes it by 6%.", "At Sc2, Vzz = +1.75 along c (towards a neighbouring Pd) and η = 0, so ⁴⁵Sc has C_Q = 9.31 MHz and its highest NQR line at 1.99 MHz.", "The gradient at Sc3 didn't settle, since its Vzz of about +0.29 changes by 0.08 on a coarser mesh of k-points.", "Vzz at other sites: Pd1 +5.84, Pd2 +2.63, Pd3 −3.60, Zn −0.47.", "At another element's site that isn't called unsure, a coarser mesh of k-points may change the gradient by up to a quarter, or by 0.04 × 10²¹ V/m² where it is small."]}, "run_times": {"this_property": ["r²SCAN single point with electric field gradients (12 atoms, 1,125 k-points): 14 s on 16 vCPUs (AMD EPYC).", "r²SCAN single point with electric field gradients (12 atoms, 605 k-points): 26 s on 4 vCPUs (AMD EPYC).", "Together these used 5.5 vCPU-minutes."]}}